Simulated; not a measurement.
{"formula": "Ra2MnB6O12", "space_group": "R-3", "property": "magnetic ground state among collinear orders", "method": {"name": "r²SCAN+U (U = 1.7 eV on Mn)", "program": "dft", "known_error": "On oxides and halides with a U in our tests, it told rightly whether a magnet has a net moment or is an antiferromagnet in 158 of 184, missed measured ordered moments by 0.3 μB on average, and gave an order to 10 of 11 that really have none."}, "notes": ["The moments are spins alone, and a site's is that within a sphere whose radius is about 0.4 of its atom's shortest bond.", "The values with spin–orbit coupling rest on a further run, with no atom moved and the spins started along c. All the others leave it out.", "Nearly all the compounds of Ra from which the hull is built are copies of like elements' compounds, so a missing competing phase is likelier than usual.", "In our tests on oxides of divalent Mn or Ni, the gap in r²SCAN with a U was mostly too narrow, by up to 1.8 eV."], "caution": "Some of these results are doubtful; see the notes after them.", "values": {"magnetic_order": "ferromagnetic", "kind_of_order_is_decided_in_this_method": false, "net_moment_μB_per_formula_unit": 5.0, "magnetisation_T": 0.23, "site_moments_μB": {"Mn": 4.33}, "with_spin_orbit": {"sizes_of_spin_moments_μB": {"Mn": 4.33}, "net_spin_moment_μB_per_formula_unit": 5.0}, "without_it_on_the_same_k_points": {"sizes_of_spin_moments_μB": {"Mn": 4.33}, "net_spin_moment_μB_per_formula_unit": 5.0}, "list_of_orders": [{"order": "spins opposed in 2/3 of the Mn–Mn pairs at 7.06 Å", "energy_meV_per_magnetic_atom": -0.1}, {"order": "spins opposed in 1/3 of the Mn–Mn pairs at 7.06 Å", "energy_meV_per_magnetic_atom": -0.1}, {"order": "spins opposed in all of the Mn–Mn pairs at 7.06 Å", "energy_meV_per_magnetic_atom": 0.0}, {"order": "parallel spins", "energy_meV_per_magnetic_atom": 0}]}, "structure": {"cell": {"a": 7.223, "c": 17.085}, "sites": [["Ra", "6c", 0, 0, 0.213], ["Mn", "3a", 0, 0, 0], ["B", "18f", 0.0555, 0.2202, 0.588], ["O", "18f", 0.0121, 0.7664, 0.0813], ["O", "18f", 0.0525, 0.2111, 0.4109]], "relaxed_in": "r²SCAN+U (U = 1.7 eV on Mn)", "starting_structure": "a guess, made by putting other elements into another crystal's structure, with its cell estimated from like compounds, by learned potentials and a fit to DFT's volumes"}, "ground_state": {"method": "r²SCAN+U", "program": "dft", "energy_above_hull_meV_per_atom": 0}, "notes_on_the_results": {"notes": ["By their coarse meshes of k-points, the list's energies can be several meV off.", "The magnetic order is undecided, since the lowest states are too close to rank with confidence. One of them has opposed spins and no net moment, and the values are for another. The spins lie 7.1 Å or more apart and hardly couple, so they would be paramagnetic at all but the lowest temperatures.", "No state is clearly lower than this one, of those found from four collinear starts. The list's distances and energies, per Mn, are from rougher runs with fewer k-points, on the structure relaxed from parallel spins. With the full k-points, and relaxed only where that promised a gain, the best other state lies 0.1 meV per Mn lower. That is so slight that parallel spins are shown by convention. The gap depends on the order: in r²SCAN+U and on the same k-points, another state, with opposed spins and no net moment, has a gap that is 0.11 eV wider."]}}